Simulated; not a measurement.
{"material": "amorphous SiO₂/largely crystalline HfO₂ with an oxide layer of 50% Cs and 50% Sc", "family": "dipole layers between amorphous silica and largely crystalline hafnia", "design": {"dopant": "Cs", "codopant": "Sc", "share": 50}, "added_cations_1e14_per_cm2": {"Cs": 3.63, "Sc": 3.63}, "method": "Learned potentials made this structure. NEP89 quenched the two films, and PET-MAD relaxed them, and then, with every mass set to 25 u, melted the middle of the stack at 5000 K, held it at 3200 K for 4.5 ps, cooled it to 1400 K in 9 ps and then to 100 K, and relaxed it. r²SCAN at 500 eV (PAW, Γ point, dipole correction) then relaxed it for up to 12 steps, towards 0.12 eV/Å. Atoms tagged 0 stayed where the potentials put them, and those tagged 2 moved as one body. The undoped stacks' and crystalline oxides' values were calculated beforehand in the DFT code, with the same PAW files. A threshold shift is the vacuum step of a blank, which is the same stack with a layer of HfO₂, less this stack's.", "check_against_measurements": "This method missed its check: for six elements, differences between mean shifts were 0.32 V off, where 0.25 was allowed and predicting no change gives 0.44. That supports a large change's direction, and not its size. The other quantities are unchecked. No measured shift was compared for Cs. Measured with Sc alone, in other stacks: −0.05 V for a whole film of its oxide, with fixed charge taken out (Adachi et al., ECS Transactions 11(4), 157, 2007).", "limits": "There is no silicon channel, gate metal or fixed charge, and the layer was put at the interface by hand. The potentials have no explicit long-range electrostatics. PET-MAD's energies favour large dipoles more than r²SCAN's do, so it probably exaggerates differences between layers. The slab's free faces can set its gap. The melt's height is fixed by an assumed volume for each oxide, which the added thickness mostly repeats.", "note": "This is one small glass. Its step scatters from glass to glass by 0.6 to 1.2 V, depending on the layer, so only the mean of many is a prediction. A state's shares are as the DFT code divides it among the atoms, and another division would give other shares.", "zero_of_the_shifts": "The blank only adds HfO₂ to HfO₂, which should shift nothing, yet its vacuum step lies 0.26 ± 0.05 V from that of the stack with no layer, for an unknown cause. So the zero of these shifts is unsure by about that much, and those from the blank were mostly more negative than the measured ones.", "threshold_shift_of_all_cells_V": {"mean": -1.004, "standard_error": 0.094, "cells": 127, "mean_from_the_stack_with_no_layer": -0.738}, "r2SCAN": {"vacuum_step_hafnia_less_silica_eV": -0.686, "slab_gap_eV": 3.99, "highest_filled_state_shares": {"Si": 0.04, "O": 0.94, "Hf": 0.0, "Sc": 0.0, "Cs": 0.02}, "lowest_empty_state_shares": {"Si": 0.22, "O": 0.64, "Hf": 0.05, "Sc": 0.03, "Cs": 0.06}, "threshold_shift_V": -0.276, "largest_force_left_eV_per_angstrom": 0.117, "dopants": {"Cs": {"effective_coordination_number": 6.48, "oxygen_bond_angstrom": 3.069, "share_of_its_oxygens_on_Si": 0.71, "share_of_its_oxygens_on_Hf": 0.29}, "Sc": {"effective_coordination_number": 4.27, "oxygen_bond_angstrom": 2.035, "share_of_its_oxygens_on_Si": 0.47, "share_of_its_oxygens_on_Hf": 0.53}}, "Si_O_Si_bridges": 44, "oxygens_on_one_Si": 8, "O_O_bonds": 0}, "structure_from_the_learned_potentials": {"cell_angstrom": [10.5, 10.5, 29.0], "elements": "Si O Si O O Si Si O Si O O O O Si O Si O O O O Si O Si O O Si Si Si O O O O Si O O Si O O O Si O O O Si O Si O O O O O O O Si Si O O O O O O O Si Si Si O Si O O Si O O Hf Hf Hf Hf Hf O O O Hf Hf O Hf Hf O O O O O O Hf O O O O O O Hf Hf O Hf O O O O O O Hf O O O Hf O Hf O Hf Hf O O O O O Hf O Hf O O O O O Hf Hf O Hf Hf O O O O O O O O O Sc Cs Cs Sc O O Sc Cs O O O Cs O O Sc", "tags": "1111001010010000000001011110000101010010101000101011001100011111111100112221222221112211211212121111121211121212221211212212121212211221211121221111111111111111", "positions_angstrom": [[7.958, 5.217, 8.48], [5.915, 2.464, 11.95], [9.333, 7.869, 15.152], [8.138, 8.193, 14.08], [0.617, 8.298, 5.529], [5.634, 7.336, 8.21], [5.497, 4.068, 11.933], [6.863, 6.361, 8.659], [2.824, 0.142, 11.599], [8.092, 10.269, 7.605], [0.619, 5.64, 5.665], [5.082, 7.882, 9.597], [3.835, 1.949, 5.039], [0.667, 4.243, 6.495], [4.625, 6.351, 7.384], [8.202, 0.136, 6.011], [4.425, 3.103, 7.28], [7.179, 9.641, 5.199], [0.771, 4.534, 8.093], [8.822, 2.155, 8.239], [4.677, 1.736, 8.118], [8.266, 4.38, 9.834], [8.435, 2.931, 6.872], [2.5, 8.478, 9.382], [4.355, 4.014, 10.76], [3.322, 6.109, 12.781], [3.212, 2.827, 10.629], [1.352, 7.004, 6.125], [7.817, 1.752, 5.888], [5.42, 7.312, 5.037], [9.778, 3.491, 6.172], [1.677, 0.117, 10.385], [3.579, 0.453, 5.682], [8.457, 2.547, 11.884], [2.006, 3.444, 6.062], [3.734, 8.299, 10.392], [9.753, 10.49, 5.53], [1.272, 7.04, 7.758], [3.58, 7.14, 11.547], [5.799, 8.831, 5.604], [4.09, 9.742, 11.056], [2.869, 7.014, 5.576], [9.939, 4.577, 11.871], [7.788, 0.97, 8.654], [6.238, 1.427, 8.442], [0.658, 9.84, 6.027], [9.3, 6.099, 8.225], [2.009, 0.063, 5.472], [10.318, 8.806, 9.917], [0.725, 9.852, 7.636], [7.676, 0.73, 10.293], [7.197, 0.334, 12.86], [3.978, 0.544, 7.26], [3.627, 3.347, 5.884], [0.969, 4.824, 11.28], [3.139, 1.738, 11.841], [5.976, 8.555, 7.196], [4.214, 4.76, 5.286], [7.401, 4.099, 7.396], [1.935, 5.283, 12.498], [1.738, 3.548, 10.604], [3.714, 1.931, 9.396], [8.446, 4.09, 11.406], [0.381, 6.015, 8.63], [7.22, 1.458, 11.745], [4.63, 5.045, 12.972], [1.104, 9.423, 9.274], [7.015, 4.766, 11.97], [4.566, 9.791, 5.121], [4.319, 6.324, 5.781], [2.468, 9.988, 13.037], [0.748, 6.005, 10.196], [6.912, 4.456, 22.431], [9.5, 2.703, 23.53], [4.249, 9.706, 23.522], [2.687, 4.476, 18.428], [9.502, 9.703, 23.527], [8.353, 0.957, 23.955], [5.503, 6.204, 21.946], [2.782, 6.205, 22.142], [1.666, 4.456, 22.433], [5.272, 6.208, 19.79], [1.432, 4.549, 20.189], [10.499, 2.716, 19.788], [9.499, 6.202, 23.529], [5.544, 4.459, 23.906], [9.492, 8.117, 19.745], [9.212, 6.029, 18.3], [0.293, 7.958, 23.896], [9.708, 10.416, 17.838], [9.199, 2.856, 18.09], [1.666, 7.957, 22.426], [1.372, 2.802, 18.288], [8.352, 4.456, 23.957], [9.397, 4.413, 20.211], [0.292, 4.452, 23.903], [1.397, 6.342, 18.184], [1.414, 1.018, 20.218], [2.77, 7.998, 18.694], [2.529, 1.019, 18.327], [1.444, 9.606, 18.542], [6.915, 7.951, 22.427], [4.243, 7.964, 20.089], [2.779, 2.708, 22.146], [6.229, 0.982, 20.269], [4.178, 4.493, 19.941], [6.702, 6.113, 18.296], [0.254, 2.698, 21.947], [5.411, 2.82, 19.784], [8.034, 6.202, 22.136], [6.741, 7.869, 20.255], [5.5, 2.714, 21.946], [6.916, 0.956, 22.428], [2.779, 9.707, 22.134], [10.398, 9.951, 19.826], [5.542, 0.958, 23.894], [7.993, 1.022, 17.92], [5.552, 9.601, 19.816], [8.353, 7.949, 23.955], [6.715, 2.816, 18.265], [8.028, 2.708, 22.141], [3.102, 7.96, 23.953], [9.24, 1.072, 20.032], [4.25, 2.708, 23.532], [1.52, 7.777, 20.321], [1.663, 0.956, 22.428], [8.494, 8.046, 16.561], [3.102, 0.954, 23.953], [3.928, 6.31, 18.216], [0.251, 9.707, 21.942], [5.543, 7.956, 23.898], [7.991, 7.748, 18.442], [8.034, 4.421, 18.748], [3.102, 4.459, 23.963], [4.251, 6.207, 23.532], [0.124, 6.216, 19.801], [5.502, 9.702, 21.939], [1.994, 0.706, 16.446], [3.902, 2.478, 18.492], [6.686, 4.459, 20.309], [0.258, 6.201, 21.949], [3.972, 10.034, 18.646], [0.293, 0.951, 23.901], [8.025, 9.703, 22.145], [2.372, 8.284, 16.446], [3.29, 8.992, 14.62], [7.884, 8.028, 11.079], [5.763, 6.114, 15.546], [7.008, 9.879, 14.654], [10.406, 9.096, 14.988], [10.26, 6.518, 15.219], [0.719, 9.753, 16.626], [10.161, 10.493, 12.5], [7.627, 0.714, 16.046], [3.087, 6.92, 14.169], [5.156, 9.245, 14.814], [0.204, 3.021, 15.464], [7.042, 9.672, 18.425], [2.468, 4.703, 16.427], [1.65, 6.403, 15.961]]}, "structure_after_r2SCAN": {"cell_angstrom": [10.5, 10.5, 29.0], "elements": "Si O Si O O Si Si O Si O O O O Si O Si O O O O Si O Si O O Si Si Si O O O O Si O O Si O O O Si O O O Si O Si O O O O O O O Si Si O O O O O O O Si Si Si O Si O O Si O O Hf Hf Hf Hf Hf O O O Hf Hf O Hf Hf O O O O O O Hf O O O O O O Hf Hf O Hf O O O O O O Hf O O O Hf O Hf O Hf Hf O O O O O Hf O Hf O O O O O Hf Hf O Hf Hf O O O O O O O O O Sc Cs Cs Sc O O Sc Cs O O O Cs O O Sc", "tags": "1111001010010000000001011110000101010010101000101011001100011111111100112221222221112211211212121111121211121212221211212212121212211221211121221111111111111111", "positions_angstrom": [[7.965, 5.228, 8.464], [5.917, 2.5, 11.895], [9.423, 7.971, 14.887], [8.33, 8.266, 13.725], [0.617, 8.298, 5.529], [5.634, 7.336, 8.21], [5.505, 4.1, 11.858], [6.863, 6.361, 8.659], [2.842, 0.209, 11.536], [8.092, 10.269, 7.605], [0.619, 5.64, 5.665], [5.101, 7.927, 9.575], [3.835, 1.949, 5.039], [0.667, 4.243, 6.495], [4.625, 6.351, 7.384], [8.202, 0.136, 6.011], [4.425, 3.103, 7.28], [7.179, 9.641, 5.199], [0.771, 4.534, 8.093], [8.822, 2.155, 8.239], [4.677, 1.736, 8.118], [8.313, 4.402, 9.81], [8.435, 2.931, 6.872], [2.53, 8.532, 9.312], [4.383, 4.044, 10.664], [3.338, 6.166, 12.701], [3.217, 2.879, 10.585], [1.352, 7.004, 6.125], [7.817, 1.752, 5.888], [5.42, 7.312, 5.037], [9.778, 3.491, 6.172], [1.703, 0.164, 10.322], [3.579, 0.453, 5.682], [8.455, 2.584, 11.855], [2.006, 3.444, 6.062], [3.745, 8.351, 10.339], [9.753, 10.49, 5.53], [1.272, 7.04, 7.758], [3.564, 7.159, 11.439], [5.799, 8.831, 5.604], [4.102, 9.792, 11.004], [2.869, 7.014, 5.576], [9.95, 4.594, 11.874], [7.788, 0.97, 8.654], [6.238, 1.427, 8.442], [0.658, 9.84, 6.027], [9.297, 6.112, 8.172], [2.009, 0.063, 5.472], [10.356, 8.82, 9.896], [0.725, 9.852, 7.636], [7.695, 0.751, 10.281], [7.217, 0.363, 12.828], [3.978, 0.544, 7.26], [3.627, 3.347, 5.884], [0.966, 4.871, 11.269], [3.147, 1.802, 11.803], [5.976, 8.555, 7.196], [4.214, 4.76, 5.286], [7.401, 4.099, 7.396], [1.928, 5.359, 12.482], [1.747, 3.606, 10.589], [3.699, 1.939, 9.376], [8.457, 4.124, 11.386], [0.368, 6.021, 8.614], [7.224, 1.486, 11.729], [4.616, 5.079, 12.872], [1.128, 9.451, 9.247], [7.018, 4.802, 11.917], [4.566, 9.791, 5.121], [4.319, 6.324, 5.781], [2.498, 10.071, 12.973], [0.719, 6.035, 10.18], [7.079, 4.785, 22.076], [9.667, 3.032, 23.175], [4.416, 10.034, 23.168], [2.856, 4.757, 18.127], [9.669, 10.032, 23.172], [8.52, 1.285, 23.6], [5.67, 6.533, 21.592], [2.948, 6.534, 21.787], [1.833, 4.785, 22.079], [5.431, 6.525, 19.447], [1.596, 4.863, 19.848], [10.664, 3.033, 19.441], [9.666, 6.531, 23.174], [5.71, 4.788, 23.551], [9.646, 8.437, 19.406], [9.364, 6.385, 17.948], [0.46, 8.287, 23.541], [9.846, 10.664, 17.511], [9.367, 3.163, 17.749], [1.833, 8.285, 22.071], [1.531, 3.102, 17.948], [8.518, 4.785, 23.603], [9.566, 4.745, 19.843], [0.459, 4.78, 23.549], [1.544, 6.653, 17.862], [1.584, 1.338, 19.871], [2.936, 8.315, 18.362], [2.694, 1.335, 17.979], [1.612, 9.933, 18.204], [7.082, 8.28, 22.073], [4.414, 8.288, 19.744], [2.946, 3.037, 21.791], [6.42, 1.31, 19.892], [4.353, 4.807, 19.616], [6.856, 6.434, 17.96], [0.421, 3.027, 21.593], [5.59, 3.147, 19.429], [8.2, 6.531, 21.781], [6.903, 8.193, 19.902], [5.667, 3.043, 21.591], [7.083, 1.285, 22.073], [2.946, 10.036, 21.779], [10.572, 10.259, 19.488], [5.709, 1.286, 23.54], [8.152, 1.337, 17.625], [5.708, 9.93, 19.467], [8.52, 8.278, 23.6], [6.874, 3.154, 17.897], [8.195, 3.036, 21.786], [3.269, 8.288, 23.598], [9.411, 1.384, 19.687], [4.416, 3.036, 23.177], [1.672, 8.111, 19.972], [1.83, 1.284, 22.073], [8.403, 8.364, 16.155], [3.269, 1.283, 23.598], [4.073, 6.611, 17.894], [0.418, 10.036, 21.587], [5.71, 8.285, 23.544], [8.123, 8.072, 18.125], [8.212, 4.748, 18.386], [3.269, 4.788, 23.608], [4.418, 6.535, 23.177], [0.272, 6.548, 19.459], [5.669, 10.03, 21.584], [2.162, 0.996, 16.11], [4.064, 2.806, 18.16], [6.865, 4.777, 19.95], [0.425, 6.53, 21.594], [4.134, 10.36, 18.305], [0.46, 1.28, 23.547], [8.192, 10.032, 21.791], [2.516, 8.554, 16.198], [3.49, 9.124, 14.48], [7.867, 8.116, 10.949], [5.961, 6.198, 15.259], [7.217, 9.887, 14.638], [10.555, 9.142, 14.793], [10.274, 6.595, 15.061], [0.878, 10.043, 16.31], [10.163, 10.543, 12.369], [7.806, 0.967, 15.776], [3.188, 7.063, 14.035], [5.363, 9.262, 14.742], [0.418, 3.259, 15.071], [7.18, 9.981, 18.078], [2.594, 4.97, 16.136], [1.726, 6.644, 15.727]]}, "run_times": ["melt and quench of 2 cells with the learned potential PET-MAD, 64 runs (160 atoms): 2,066 to 4,854 s each on 4 vCPUs (AMD EPYC, Intel Xeon).", "r²SCAN relaxation, 127 runs (160 atoms): 124 to 1,353 s each on 16 vCPUs (AMD EPYC, Intel Xeon).", "HSE06 single point, 4 runs (160 atoms): 469 to 1,361 s each on 16 vCPUs (AMD EPYC, Intel Xeon)."]}